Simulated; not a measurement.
{"formula": "In3Te4", "space_group": "R-3m", "property": "Raman spectrum", "method": {"name": "harmonic modes at Γ, from force constants by displacements in r²SCAN+rVV10", "program": "The DFT code, with our own scripts for the modes and their symmetries", "known_error": "In our tests on 8 metals, half of 23 measured Raman lines were met within 2.1%, but three were 13 to 15% off."}, "notes": ["Only a few kinds of bond are examined in naming a mode's motion, so it may also stretch others.", "The lines' areas aren't calculated.", "The k-points can move a metal's low modes far: in our tests a denser mesh raised one by half in one metal, and made a large imaginary one real in another.", "The values leave out spin–orbit coupling."], "caution": "Some of these results are doubtful; see the notes after them.", "values": {"lines_allowed_by_symmetry": 6, "strongest_line_cm-1": null, "strongest_line_percent_of_area": null, "strongest_line_efficiency_1e-9_per_cm_per_sr": null, "total_efficiency_1e-9_per_cm_per_sr": null, "lines": [{"frequency_cm-1": 30, "symmetry": "Eg", "kinetic_energy_and_motion": "Te 52%, In 48%"}, {"frequency_cm-1": 55, "symmetry": "A1g", "kinetic_energy_and_motion": "Te 61%, In 39%"}, {"frequency_cm-1": 78, "symmetry": "Eg", "kinetic_energy_and_motion": "Te 98%"}, {"frequency_cm-1": 111, "symmetry": "A1g", "kinetic_energy_and_motion": "Te 96%"}, {"frequency_cm-1": 136, "symmetry": "Eg", "kinetic_energy_and_motion": "In 50%, Te 50%; stretches In–Te"}, {"frequency_cm-1": 157, "symmetry": "A1g", "kinetic_energy_and_motion": "In 58%, Te 42%"}], "optical_modes_by_where_symmetry_allows_them": {"Raman": "3A1g + 3Eg", "infrared": "3A2u + 3Eu"}}, "structure": {"cell": {"a": 4.279, "c": 41.023}, "sites": [["In", "3a", 0, 0, 0], ["In", "6c", 0, 0, 0.4257], ["Te", "6c", 0, 0, 0.1279], ["Te", "6c", 0, 0, 0.2907]], "relaxed_in": "r²SCAN+rVV10", "starting_structure": "a calculated one from the Materials Project"}, "ground_state": {"method": "r²SCAN+rVV10", "program": "dft", "energy_above_hull_meV_per_atom": 23, "magnetic_order": "none"}, "notes_on_the_results": {"notes": ["In r²SCAN+rVV10 the crystal has no gap, so any laser would be in resonance.", "A separate calculation of its harmonic spectrum, by frozen waves, found no imaginary mode at its own wavevectors."]}, "run_times": {"this_property": ["r²SCAN+rVV10 finite-difference Γ-point phonons with their ground state (7 atoms, 432 k-points): 2.8 min on 16 vCPUs (AMD EPYC)."]}}